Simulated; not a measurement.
{"material": "amorphous SiO₂/largely crystalline HfO₂ with an oxide layer of 50% Ba and 50% Ta", "family": "dipole layers between amorphous silica and largely crystalline hafnia", "design": {"dopant": "Ta", "codopant": "Ba", "share": 50}, "added_cations_1e14_per_cm2": {"Ba": 3.63, "Ta": 3.63}, "method": "Learned potentials made this structure. NEP89 quenched the two films, and PET-MAD relaxed them, and then, with every mass set to 25 u, melted the middle of the stack at 5000 K, held it at 3200 K for 4.5 ps, cooled it to 1400 K in 9 ps and then to 100 K, and relaxed it. r²SCAN at 500 eV (PAW, Γ point, dipole correction) then relaxed it for up to 12 steps, towards 0.12 eV/Å. Atoms tagged 0 stayed where the potentials put them, and those tagged 2 moved as one body. The undoped stacks' and crystalline oxides' values were calculated beforehand in the DFT code, with the same PAW files. A threshold shift is the vacuum step of a blank, which is the same stack with a layer of HfO₂, less this stack's.", "check_against_measurements": "This method missed its check: for six elements, differences between mean shifts were 0.32 V off, where 0.25 was allowed and predicting no change gives 0.44. That supports a large change's direction, and not its size. The other quantities are unchecked. No measured shift was compared for Ba.", "limits": "There is no silicon channel, gate metal or fixed charge, and the layer was put at the interface by hand. The potentials have no explicit long-range electrostatics. PET-MAD's energies favour large dipoles more than r²SCAN's do, so it probably exaggerates differences between layers. The slab's free faces can set its gap. The melt's height is fixed by an assumed volume for each oxide, which the added thickness mostly repeats.", "note": "This is one small glass. Its step scatters from glass to glass by 0.6 to 1.2 V, depending on the layer, so only the mean of many is a prediction. A state's shares are as the DFT code divides it among the atoms, and another division would give other shares.", "zero_of_the_shifts": "The blank only adds HfO₂ to HfO₂, which should shift nothing, yet its vacuum step lies 0.26 ± 0.05 V from that of the stack with no layer, for an unknown cause. So the zero of these shifts is unsure by about that much, and those from the blank were mostly more negative than the measured ones.", "threshold_shift_of_all_cells_V": {"mean": -0.731, "standard_error": 0.082, "cells": 128, "mean_from_the_stack_with_no_layer": -0.466}, "r2SCAN": {"vacuum_step_hafnia_less_silica_eV": -1.012, "slab_gap_eV": 4.187, "highest_filled_state_shares": {"Si": 0.0, "O": 0.95, "Hf": 0.03, "Ba": 0.0, "Ta": 0.01}, "lowest_empty_state_shares": {"Si": 0.0, "O": 0.35, "Hf": 0.15, "Ba": 0.0, "Ta": 0.49}, "threshold_shift_V": -0.905, "largest_force_left_eV_per_angstrom": 0.501, "dopants": {"Ba": {"effective_coordination_number": 4.78, "oxygen_bond_angstrom": 2.673, "share_of_its_oxygens_on_Si": 0.44, "share_of_its_oxygens_on_Hf": 0.44}, "Ta": {"effective_coordination_number": 5.19, "oxygen_bond_angstrom": 1.945, "share_of_its_oxygens_on_Si": 0.14, "share_of_its_oxygens_on_Hf": 0.71}}, "Si_O_Si_bridges": 45, "oxygens_on_one_Si": 6, "O_O_bonds": 0}, "structure_from_the_learned_potentials": {"cell_angstrom": [10.5, 10.5, 30.0], "elements": "Si Si O O Si O Si O O O O O Si O O O Si O O O O Si O O Si O O O O O Si O O O O O O Si O O Si O O O Si O O O O O O Si O Si O O O Si O Si Si O Si Si Si Si Si O Si O Si O O O O Hf O Hf O O Hf O O Hf Hf Hf O Hf Hf O Hf O O O O O O O O Hf Hf O O O Hf Hf O Hf O O O O O Hf O O Hf Hf O O O Hf O O O O O Hf O O O Hf Hf O O O O Hf Hf Hf O O O O Ba O O Ta O Ba O Ta O O O O O O O O Ta Ba O Ba O Ta", "tags": "1110110010101001010011110011100110001110111001110010000001111010000001102221222211111211211112222121222122122211211222111121112111222122112121211111111111111111111111", "positions_angstrom": [[8.065, 0.274, 10.761], [10.119, 5.631, 11.175], [9.733, 6.995, 10.246], [8.092, 8.083, 7.908], [0.219, 2.978, 9.289], [6.884, 9.665, 10.704], [3.524, 4.917, 7.934], [3.116, 3.634, 6.989], [0.768, 0.044, 12.378], [4.098, 6.416, 5.442], [4.039, 3.14, 11.531], [0.769, 2.7, 6.013], [0.335, 0.303, 10.87], [2.774, 8.664, 6.412], [2.64, 6.227, 7.575], [7.765, 1.484, 9.736], [5.498, 5.743, 6.074], [0.175, 4.416, 10.108], [1.29, 6.825, 5.486], [4.812, 10.078, 6.006], [3.143, 8.31, 10.252], [4.387, 4.551, 10.764], [0.551, 6.143, 12.367], [3.65, 0.478, 10.939], [6.309, 0.128, 6.2], [5.06, 5.32, 7.58], [5.025, 8.227, 11.92], [3.889, 5.923, 11.487], [3.46, 4.473, 9.452], [6.863, 2.955, 7.643], [2.055, 2.389, 6.969], [5.243, 1.986, 9.524], [8.263, 0.936, 12.227], [10.346, 6.828, 7.827], [1.585, 2.335, 8.527], [8.13, 5.674, 8.921], [7.118, 5.605, 14.198], [7.104, 1.656, 13.112], [5.735, 1.404, 12.216], [6.619, 6.899, 6.018], [8.228, 4.623, 13.441], [0.009, 1.857, 10.452], [7.272, 7.075, 11.18], [3.594, 10.123, 8.441], [2.75, 7.057, 6.181], [8.739, 5.026, 11.922], [6.016, 4.663, 10.486], [5.405, 6.953, 9.59], [6.418, 1.572, 5.441], [9.166, 7.465, 5.586], [7.374, 3.224, 13.277], [3.431, 10.082, 6.834], [10.021, 4.987, 6.076], [7.791, 7.989, 6.301], [2.642, 0.963, 6.471], [6.151, 4.342, 5.467], [6.517, 0.387, 7.785], [4.316, 7.343, 10.778], [1.402, 10.187, 9.817], [2.962, 9.885, 9.884], [4.715, 1.718, 11.015], [9.66, 3.036, 7.996], [6.78, 6.035, 9.981], [9.029, 7.041, 8.747], [10.364, 6.546, 6.216], [6.956, 3.012, 6.01], [6.589, 1.735, 8.67], [8.534, 3.008, 5.614], [9.867, 3.431, 6.421], [9.427, 4.448, 14.476], [6.612, 8.459, 11.786], [7.341, 9.453, 5.748], [6.035, 7.358, 24.553], [8.428, 9.107, 22.546], [3.228, 0.357, 24.501], [3.228, 2.25, 20.361], [5.706, 2.108, 22.742], [9.844, 0.354, 23.031], [6.035, 0.358, 24.553], [3.178, 9.109, 22.544], [0.34, 0.187, 18.92], [7.294, 3.773, 19.988], [4.019, 7.377, 20.76], [0.297, 7.235, 18.464], [8.26, 5.454, 20.432], [7.179, 9.107, 24.131], [1.264, 2.39, 15.151], [8.338, 2.094, 20.32], [4.593, 7.358, 23.026], [4.554, 10.167, 14.416], [5.561, 7.438, 19.07], [9.546, 5.557, 18.879], [6.153, 10.232, 16.846], [5.706, 5.607, 22.741], [3.177, 2.109, 22.544], [0.786, 0.354, 24.557], [3.177, 5.611, 22.544], [10.1, 2.178, 19.218], [8.476, 3.858, 24.505], [4.776, 3.891, 17.605], [1.931, 5.605, 24.131], [6.035, 3.859, 24.555], [0.456, 9.106, 22.743], [7.498, 1.22, 18.508], [7.18, 5.607, 24.132], [1.931, 2.105, 24.131], [6.931, 0.499, 20.761], [7.18, 2.106, 24.132], [0.785, 3.856, 24.559], [3.226, 3.857, 24.5], [1.603, 5.942, 19.37], [4.592, 5.595, 18.877], [8.427, 2.109, 22.547], [8.161, 9.82, 17.322], [3.733, 2.816, 16.264], [3.227, 7.358, 24.502], [9.843, 7.355, 23.032], [4.594, 3.858, 23.027], [6.965, 9.134, 18.998], [9.63, 3.93, 20.957], [6.59, 6.863, 17.472], [3.228, 5.392, 20.423], [0.455, 5.605, 22.745], [9.548, 7.359, 20.915], [9.747, 0.457, 17.19], [6.96, 7.075, 20.438], [0.455, 2.106, 22.746], [8.35, 8.934, 20.505], [4.434, 3.823, 20.955], [1.826, 0.854, 17.669], [0.787, 7.355, 24.556], [1.932, 9.104, 24.13], [9.843, 3.855, 23.032], [1.915, 0.624, 20.318], [8.476, 7.358, 24.506], [8.476, 0.356, 24.504], [9.461, 8.878, 18.702], [3.028, 9.353, 20.392], [4.595, 0.359, 23.028], [0.542, 4.069, 19.353], [5.706, 9.108, 22.741], [9.568, 0.131, 20.742], [8.427, 5.61, 22.546], [1.849, 3.769, 20.879], [9.716, 8.645, 13.527], [5.634, 7.76, 15.189], [0.568, 7.126, 16.623], [5.827, 0.384, 19.207], [7.059, 0.94, 14.535], [8.72, 2.818, 16.367], [7.166, 8.918, 13.206], [6.089, 6.041, 15.81], [0.624, 3.829, 17.294], [1.484, 8.823, 19.227], [4.868, 2.008, 18.823], [4.393, 0.439, 20.843], [9.449, 9.987, 10.513], [4.497, 9.277, 18.972], [8.184, 9.004, 15.596], [2.742, 3.447, 18.655], [6.159, 9.615, 14.995], [1.243, 5.346, 14.792], [6.537, 4.233, 16.808], [2.775, 1.132, 13.599], [4.375, 5.407, 16.098], [1.957, 2.5, 16.845]]}, "structure_after_r2SCAN": {"cell_angstrom": [10.5, 10.5, 30.0], "elements": "Si Si O O Si O Si O O O O O Si O O O Si O O O O Si O O Si O O O O O Si O O O O O O Si O O Si O O O Si O O O O O O Si O Si O O O Si O Si Si O Si Si Si Si Si O Si O Si O O O O Hf O Hf O O Hf O O Hf Hf Hf O Hf Hf O Hf O O O O O O O O Hf Hf O O O Hf Hf O Hf O O O O O Hf O O Hf Hf O O O Hf O O O O O Hf O O O Hf Hf O O O O Hf Hf Hf O O O O Ba O O Ta O Ba O Ta O O O O O O O O Ta Ba O Ba O Ta", "tags": "1110110010101001010011110011100110001110111001110010000001111010000001102221222211111211211112222121222122122211211222111121112111222122112121211111111111111111111111", "positions_angstrom": [[8.106, 0.255, 10.648], [10.359, 5.549, 10.964], [9.806, 6.98, 10.216], [8.092, 8.083, 7.908], [0.245, 2.949, 9.246], [6.926, 9.633, 10.589], [3.524, 4.917, 7.934], [3.116, 3.634, 6.989], [0.769, -0.117, 12.287], [4.098, 6.416, 5.442], [4.113, 3.173, 11.558], [0.769, 2.7, 6.013], [0.354, 0.315, 10.82], [2.774, 8.664, 6.412], [2.64, 6.227, 7.575], [7.823, 1.492, 9.66], [5.498, 5.743, 6.074], [0.418, 4.45, 9.86], [1.29, 6.825, 5.486], [4.812, 10.078, 6.006], [3.165, 8.35, 10.326], [4.431, 4.544, 10.752], [0.832, 6.045, 12.122], [3.695, 0.448, 11.019], [6.309, 0.128, 6.2], [5.06, 5.32, 7.58], [5.096, 8.24, 11.924], [3.963, 5.932, 11.498], [3.479, 4.491, 9.459], [6.863, 2.955, 7.643], [2.055, 2.389, 6.969], [5.284, 1.941, 9.606], [8.332, 0.893, 12.102], [10.346, 6.828, 7.827], [1.585, 2.335, 8.527], [8.13, 5.674, 8.921], [8.193, 5.599, 14.01], [7.252, 1.622, 13.07], [5.803, 1.371, 12.288], [6.619, 6.899, 6.018], [8.812, 4.293, 13.19], [0.027, 1.889, 10.462], [7.332, 7.04, 11.15], [3.594, 10.123, 8.441], [2.75, 7.057, 6.181], [9.057, 4.8, 11.643], [6.047, 4.661, 10.441], [5.435, 6.982, 9.587], [6.418, 1.572, 5.441], [9.166, 7.465, 5.586], [7.572, 3.199, 13.135], [3.431, 10.082, 6.834], [10.021, 4.987, 6.076], [7.791, 7.989, 6.301], [2.642, 0.963, 6.471], [6.151, 4.342, 5.467], [6.517, 0.387, 7.785], [4.358, 7.358, 10.778], [1.452, 10.257, 9.766], [2.997, 9.926, 9.9], [4.748, 1.716, 11.124], [9.66, 3.036, 7.996], [6.799, 6.026, 9.952], [9.029, 7.041, 8.747], [10.364, 6.546, 6.216], [6.956, 3.012, 6.01], [6.589, 1.735, 8.67], [8.534, 3.008, 5.614], [9.867, 3.431, 6.421], [10.125, 3.768, 13.95], [6.687, 8.46, 11.704], [7.341, 9.453, 5.748], [7.398, 6.893, 24.134], [9.791, 8.642, 22.127], [4.591, -0.108, 24.081], [4.564, 1.812, 19.953], [7.07, 1.642, 22.323], [11.208, -0.112, 22.612], [7.398, -0.107, 24.134], [4.541, 8.643, 22.124], [1.672, -0.262, 18.393], [8.671, 3.301, 19.535], [5.345, 6.927, 20.398], [1.57, 6.776, 18.066], [9.623, 4.97, 20.016], [8.542, 8.642, 23.711], [2.579, 1.972, 14.596], [9.708, 1.613, 19.911], [5.956, 6.892, 22.607], [5.088, 9.795, 14.804], [6.884, 6.995, 18.81], [10.868, 5.063, 18.434], [7.232, 9.982, 16.815], [7.07, 5.142, 22.322], [4.54, 1.643, 22.125], [2.149, -0.111, 24.137], [4.54, 5.145, 22.125], [11.44, 1.713, 18.735], [9.839, 3.393, 24.086], [6.026, 3.469, 17.232], [3.294, 5.139, 23.712], [7.398, 3.393, 24.136], [1.819, 8.641, 22.324], [8.878, 0.758, 18.123], [8.543, 5.141, 23.712], [3.294, 1.64, 23.712], [8.29, 0.065, 20.36], [8.543, 1.641, 23.712], [2.148, 3.39, 24.14], [4.589, 3.392, 24.08], [2.93, 5.48, 18.918], [5.923, 5.162, 18.554], [9.79, 1.643, 22.128], [9.363, 9.45, 16.962], [5.073, 2.423, 15.856], [4.59, 6.892, 24.083], [11.206, 6.89, 22.612], [5.957, 3.393, 22.608], [8.263, 8.682, 18.673], [11.004, 3.462, 20.528], [7.934, 6.483, 17.197], [4.532, 4.957, 20.036], [1.818, 5.14, 22.325], [10.932, 6.902, 20.461], [11.01, -0.028, 16.675], [8.331, 6.608, 20.105], [1.818, 1.64, 22.327], [9.716, 8.489, 20.089], [5.761, 3.386, 20.539], [3.077, 0.383, 17.041], [2.15, 6.89, 24.137], [3.295, 8.639, 23.711], [11.206, 3.39, 22.613], [3.272, 0.193, 19.757], [9.84, 6.892, 24.087], [9.84, -0.109, 24.085], [10.754, 8.457, 18.243], [4.311, 8.902, 19.982], [5.958, -0.106, 22.609], [1.902, 3.598, 18.879], [7.069, 8.643, 22.321], [10.945, -0.318, 20.31], [9.79, 5.144, 22.127], [3.186, 3.324, 20.447], [9.87, 8.188, 12.914], [6.542, 7.54, 15.226], [1.72, 6.661, 16.212], [7.096, -0.062, 18.834], [7.362, 0.872, 14.464], [9.89, 2.457, 16.157], [7.363, 8.906, 13.057], [7.147, 5.804, 15.624], [1.934, 3.392, 16.783], [2.785, 8.367, 18.796], [6.197, 1.6, 18.476], [5.714, -0.025, 20.448], [9.496, 9.992, 10.342], [5.786, 8.8, 18.624], [8.981, 8.928, 15.16], [3.983, 2.92, 18.211], [6.834, 9.471, 14.982], [1.964, 4.865, 14.273], [7.738, 3.925, 16.419], [2.925, -0.38, 13.747], [5.487, 5.052, 15.923], [3.284, 2.074, 16.295]]}, "run_times": ["melt and quench of 2 cells with the learned potential PET-MAD, 64 runs (166 atoms): 1,967 to 9,373 s each on 4 vCPUs (AMD EPYC, Intel Xeon).", "r²SCAN relaxation, 128 runs (166 atoms): 128 to 1,095 s each on 16 vCPUs (AMD EPYC, Intel Xeon).", "HSE06 single point, 4 runs (166 atoms): 546 to 1,048 s each on 16 vCPUs (AMD EPYC, Intel Xeon)."]}